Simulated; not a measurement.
{"film": "amorphous InGaZnO₄ (cooled at 3 K/ps)", "defect": "one added H", "method": "Plane-wave PAW DFT in VASP 6.6.1, with the potentials In_d, Ga_d_GW, Zn, O and H, at 450 eV, in a periodic amorphous cell of about 72 metal atoms, made self-consistent at the one k-point (¼, ¼, ¼). Each run begins with a rough one in PBEsol, which in a charged cell gives a BRMIX warning, as it starts from neutral atoms. Every run is a single point at a structure that r²SCAN relaxed in our DFT code, in a cell that a learned potential had quenched. A defect's structure is a minimum from a search about one site. It needn't be the lowest there, nor its charge the stable one. The cell has one defect for about 100 O, and a uniform background cancels any charge. Its O are matched to the perfect film's by the least movement, which also names any vacant site, and a distance from the defect is from the nearest of that site and its H. r²SCAN and LAK are meta-GGAs, and HSE06 is a screened hybrid. A quadrupole coupling, as NMR sees it, is C_Q = eQV_zz/h, where V_zz is the largest principal value in size of the electric field gradient at the nucleus, with the atoms at rest and no spin. η is that tensor's asymmetry, from 0 to 1, and near 1 the sign of C_Q means little. Q is 2.85783 for ²H, −25.58 for ¹⁷O, 772 for ¹¹⁵In, 107 for ⁷¹Ga and 122 for ⁶⁷Zn, in mb (Pyykkö, Mol. Phys. 116, 1328, 2018), the last good to 8%. The cores are frozen, so their polarisation is left out. The atoms described are any H, any hydroxyl's O, the nearest metal to any H on metal and, where electrons are trapped, the nearby metal or pair of metals whose spheres gain most s electrons in r²SCAN. Beside an H, those must also match the metals that hold the electrons in our DFT code. If that leaves no O or no metal, the most changed one is added, which is that within 4 Å whose 1s level the defect moves most, up or down. In, Ga and Zn count as bonded to O within 2.65, 2.35 and 2.5 Å, and to H within 2.45, 2.2 and 2.25, and H to O within 1.3.", "film's_making": "The film is modelled by 8 cubic, periodic and stoichiometric cells of 168 atoms, with no surface and no hydrogen of their own. A learned potential cooled each from a melt, at 3 K/ps from 1,900 to 700 K, at no pressure. r²SCAN relaxed the cells to zero pressure, though a cube keeps a shear stress of about 1 GPa, and aged them: it put a vacancy (neutral, and +2) or a proton at each O, or a hydride beside each metal atom, relaxed, undid that and relaxed again, and kept any form that was over 0.04 eV lower with no O–O or metal–metal bond. A wider search can still find lower ones. A sputtered or ALD film isn't made so, and its structure may differ.", "known_errors": "Against PySCF's r²SCAN with all electrons in 11 small molecules, the gradients at In, Ga and Zn were on average 10 to 12% too small with the usual potentials, and 2 to 4% with semicore ones, which free the next s and p shells. With either they were about 4% too small at O, and 3% too large at H. In four cells of amorphous InGaZnO₄, semicore potentials raised In's by 10%, Ga's by 9% and Zn's by 4%. No value here is corrected for that. In five defects' cells with the usual potentials, a cutoff of 600 eV or four k-points moved an element's in r²SCAN by under 1% on average. No larger cell was tried, and no second code has repeated a film.", "lab_check": "Against seven measured couplings of Zn, Ga and O in crystalline oxides and hydroxides, r²SCAN's median miss was 20%, which misses our bar of 15%, LAK's 20% and HSE06's 18%. r²SCAN's were 20 to 26% too small at three Ga, 43% at the one Zn, and up to 17% too large at three O. With semicore potentials, which we tried afterwards, its median miss was 18%. We found none at In or H, or in a film.", "series": "Quadrupole couplings: added H atoms in amorphous InGaZnO₄ (cooled at 3 K/ps)", "cell": {"name": "cell 2, site 90", "atoms_with_no_defect": "In24 Ga24 Zn24 O96", "side_Å": 12.95, "film's_density_g/cm³": 5.88}, "charge": "−1", "hydrogen_is": "a hydroxyl", "atoms_within_4_Å_of_the_defect_or_described_below,_by_their_numbers_in_this_cell,_xyz_in_Å": "H 168: 0.00 0.00 0.00; O 156: -0.41 0.02 -0.89; O 110: 0.97 0.43 1.56; Ga 45: 1.80 1.56 0.46; In 12: -1.60 -1.88 -0.61; Zn 57: 0.97 -1.58 1.78; In 23: -0.99 2.10 -1.16; O 121: 0.17 -2.56 0.37; O 86: 1.18 2.33 -1.11; O 92: -1.14 2.77 0.82; O 90: 2.10 -1.93 -1.75; O 104: 3.29 0.79 -0.46; Ga 24: 0.74 -1.54 -3.07; Zn 49: 0.35 0.51 3.47; Ga 28: -3.33 -0.71 1.06; O 96: -0.84 -2.39 -2.59; O 76: 2.97 -1.63 1.38; Ga 35: 1.46 -3.30 -0.66; In 6: 2.46 1.17 -2.51; O 145: 0.83 0.23 -3.61; O 97: -2.34 1.44 -2.51; O 149: -0.01 -1.42 3.48; In 0: -2.41 1.99 2.26; O 143: -3.67 1.12 0.71; O 108: 1.90 3.28 1.21", "about_this_form": ["Its H is bonded as at charge +1, and metals nearby trap the two further electrons. Except in Ga-rich films with no In, such forms nearly always lie over their site's form at +1 in HSE06, even with the Fermi level at the conduction edge.", "The film doesn't go back once this defect is undone, so its changes include a lasting rearrangement."], "nuclei": [{"nucleus": "²H of atom 168", "is": "a hydroxyl's H", "neighbours_(and_how_many_O_each_metal_has)": "nearest O at 0.975 and 1.89 Å; its O has In at 2.18 Å (5 O), In at 2.26 Å (4 O)", "C_Q_MHz": {"r²SCAN": 0.261, "LAK": 0.26, "HSE06": 0.262}, "η": {"r²SCAN": 0.09, "LAK": 0.09, "HSE06": 0.09}}, {"nucleus": "¹⁷O of atom 156", "is": "a hydroxyl's O", "neighbours_(and_how_many_O_each_metal_has)": "In at 2.18 Å (5 O), In at 2.26 Å (4 O); H at 0.975 Å", "from_the_defect_Å": 0.98, "in_the_perfect_film": "Ga at 1.83 Å (4 O), Zn at 2.07 Å (4 O), In at 2.08 Å (5 O)", "moved_from_there_Å": 2.13, "in_the_perfect_film_in_r²SCAN": {"C_Q_MHz": 4.56, "η": 0.28}, "C_Q_MHz": {"r²SCAN": -5.68, "LAK": -6.04, "HSE06": -5.71}, "η": {"r²SCAN": 0.78, "LAK": 0.66, "HSE06": 0.85}}, {"nucleus": "¹¹⁵In of atom 12", "is": "a metal with a share of the trapped electrons", "neighbours": "O at 2.14, 2.19, 2.26 and 2.43 Å; nearest metal Ga at 2.67 Å", "from_the_defect_Å": 2.54, "in_the_perfect_film": "O at 2.06, 2.08, 2.14, 2.16 and 2.26 Å; nearest metal Zn at 2.98 Å", "moved_from_there_Å": 0.68, "s_electrons_gained_in_r²SCAN": 0.12, "in_the_perfect_film_in_r²SCAN": {"C_Q_MHz": -218, "η": 0.83}, "C_Q_MHz": {"r²SCAN": -349, "LAK": -361, "HSE06": -373}, "η": {"r²SCAN": 0.53, "LAK": 0.51, "HSE06": 0.52}}, {"nucleus": "⁷¹Ga of atom 28", "is": "a metal with a share of the trapped electrons", "neighbours": "O at 1.87, 1.89 and 1.93 Å; nearest metal In at 2.67 Å", "from_the_defect_Å": 3.57, "in_the_perfect_film": "O at 1.83, 1.84, 1.84 and 1.87 Å; nearest metal Zn at 3.12 Å", "moved_from_there_Å": 0.34, "s_electrons_gained_in_r²SCAN": 0.09, "in_the_perfect_film_in_r²SCAN": {"C_Q_MHz": 9.8, "η": 0.65}, "C_Q_MHz": {"r²SCAN": 15.6, "LAK": 16.6, "HSE06": 16.1}, "η": {"r²SCAN": 0.64, "LAK": 0.69, "HSE06": 0.65}}], "other_atoms_within_4_Å": {"columns": "the atom (and its neighbours), its distance from the defect in Å, C_Q in MHz in the perfect film in r²SCAN, the same here in r²SCAN, LAK and HSE06, and η here in r²SCAN", "rows": ["O 110 (GaZn2, was GaZn3) 1.88 -3.18 -4.92 -4.69 -5.08 0.53", "Ga 45 (4 O) 2.43 -16.4 -24.9 -25.0 -26.1 0.84", "Zn 57 (4 O) 2.57 -22.7 23.5 23.9 23.8 0.59", "In 23 (5 O, was 4 O) 2.59 -297 -269 -267 -288 0.66", "O 121 (InGaZn) 2.59 4.02 5.55 5.24 5.70 0.17", "O 86 (In2Ga2, was In2Ga) 2.84 4.29 1.71 1.71 1.73 0.68", "O 92 (In2Zn) 3.11 4.17 3.01 2.74 3.20 0.70", "O 90 (Ga2Zn) 3.35 4.81 4.02 3.77 4.15 0.65", "O 104 (In2Ga2, was In2Ga) 3.41 4.17 -1.55 -1.49 -1.58 0.17", "Ga 24 (4 O) 3.51 -13.3 -15.5 -15.6 -16.1 0.89", "Zn 49 (4 O) 3.53 -26.6 -24.6 -24.8 -25.8 0.13", "O 96 (In3Ga) 3.63 -2.65 2.63 2.38 2.84 0.83", "O 76 (InGaZn2, was InGa2Zn) 3.66 3.70 -3.82 -3.72 -3.91 0.78", "Ga 35 (4 O, was 5 O) 3.67 13.5 21.9 21.9 22.6 0.44", "In 6 (5 O) 3.70 -139 -216 -214 -229 0.57", "O 145 (InGa2) 3.71 5.36 5.95 5.63 6.12 0.41", "O 97 (In2Zn) 3.73 4.86 4.97 4.62 5.14 0.41", "O 149 (InZn3) 3.76 -2.50 1.25 -1.21 1.33 0.99", "In 0 (6 O) 3.86 316 327 323 342 0.41", "O 143 (InGa2) 3.90 5.08 4.36 4.04 4.59 0.87", "O 108 (Ga3Zn, was Ga3) 3.98 6.29 2.88 2.71 3.02 0.60"]}, "run_times": ["r²SCAN ground state, with core levels and field gradients, in VASP, 2 runs (168 to 169 atoms): 594 to 777 s each on 16 vCPUs (AMD EPYC).", "LAK ground state, with core levels and field gradients, in VASP (169 atoms): 1,329 s on 16 vCPUs (AMD EPYC).", "HSE06 ground state, with core levels and field gradients, in VASP (169 atoms): 3,322 s on 16 vCPUs (AMD EPYC)."]}